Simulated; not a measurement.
{"formula": "ZnInGeAs3", "space_group": "Cm", "property": "lattice thermal conductivity", "of": {"temperature_K": 300}, "method": {"name": "the phonons' Boltzmann equation with three-phonon, four-phonon and isotope scattering but none by electrons, and wave-like tunnelling between branches, on forces from r²SCAN+rVV10", "program": "The DFT code, phono3py 4.13 and FourPhonon 1.3, with our own scripts for the force constants", "known_error": "In our test of r²SCAN near 300 K on 44 crystals that are bonded in three dimensions, it lay typically 13% above single crystals' measured values and 50% above polycrystals', and one in ten was off by a factor of 2. None of those was a metal or a magnet, or held hydrogen."}, "notes": ["The crystal is taken as perfectly ordered, and any mixing of its elements on one kind of site, as in a solid solution, would usually lower the conductivity, and greatly if their masses differ widely.", "The conductivity is a mean over directions, for the perfect lattice as it is at 0 K, whether or not that survives to this temperature.", "The force constants were fitted to the forces in 244 randomly displaced supercells, without the long-range forces of Born charges, which need a gap.", "The strongest bonds set the cubic forces' share, which says little of a loosely held atom.", "The carriers' medians are weighted by the heat that each mode carries, and that of the free path needn't be the product of the other two. These medians follow whichever modes still carry the heat, so more scattering can raise them.", "Branches are counted from the lowest at each wavevector.", "The phonons' mesh has 2,210 wavevectors, and a listed mode's share of the heat is that of all its equivalent wavevectors together. The modes nearest Γ also stand for the longer waves that the mesh misses, so their shares, and those of the lowest frequencies, depend on the mesh.", "Tunnelling between branches is in the conductivity, and is left out of the shares of the heat and of the medians.", "The grains' walls are taken to scatter every phonon. The values by axis within one grain have the bulk crystal's tunnelling.", "An element's sites are numbered in the order in which the structure lists them.", "The heat capacity and the diffusivity too are the vibrations' alone.", "The supercells' electrons are smeared by 0.2 eV, which weakens any anomaly that comes from the Fermi surface.", "Wavevectors q are in the reciprocal axes of the conventional cell."], "caution": "The crystal's structure or ground state is in some doubt; see the notes after the results.", "structure": {"cell": {"a": 13.531, "b": 4.082, "c": 5.804, "beta": 115.29}, "sites": [["Zn", "2a", 0, 0, 0], ["In", "2a", 0.3321, 0, 0.3172], ["Ge", "2a", 0.662, 0, 0.6373], ["As", "2a", 0.1545, 0, 0.8793], ["As", "2a", 0.5065, 0, 0.229], ["As", "2a", 0.8328, 0, 0.5982]], "relaxed_in": "r²SCAN+rVV10", "starting_structure": "a calculated one from the Alexandria database"}, "values": {"conductivity_W_per_m_K": 14, "conductivity_by_axis_W_per_m_K": {"a": 13, "b": 16, "c": 13}, "principal_conductivities_W_per_m_K": [13, 14, 16], "isotopically_pure_conductivity_W_per_m_K": 14, "conductivity_in_100_nm_grains_W_per_m_K": 5.8, "conductivity_by_axis_within_one_100_nm_grain_W_per_m_K": {"a": 5.2, "b": 7.2, "c": 5.0}, "frequency_below_which_heat_is_carried_in_100_nm_grains_cm-1": {"50%": 59, "90%": 132}, "percent_of_heat_by_the_lowest_three_branches_in_100_nm_grains": 55, "lattice_thermal_diffusivity_mm2_per_s": 8.6, "isochoric_heat_capacity_MJ_per_m3_K": 1.61, "heat_carriers": {"median_free_path_nm": 190, "median_speed_km_per_s": 2.4, "median_lifetime_ps": 75, "percent_of_heat_capacity_that_carries_half_the_heat": 0.89}, "frequency_below_which_heat_is_carried_cm-1": {"50%": 41, "90%": 99}, "percent_of_heat_by_frequency_cm-1": {"0 to 20": 13, "20 to 40": 36, "40 to 60": 27, "60 to 80": 9, "80 to 100": 6, "100 to 120": 4, "120 to 140": 2, "over 140": 3}, "percent_of_heat_by_branch": {"1": 28, "2": 26, "3": 23, "4": 5, "5": 3, "6": 3, "7 to 18": 12}, "modes_that_carry_the_most_heat": [{"branch": 3, "at": "q = (1/5, 1/17, 0)", "equivalent_wavevectors": 4, "frequency_cm-1": 31, "speed_km_per_s": 4.2, "lifetime_ps": 210, "percent_of_heat": 2.2}, {"branch": 3, "at": "q = (1/5, 0, 0)", "equivalent_wavevectors": 2, "frequency_cm-1": 26, "speed_km_per_s": 4.6, "lifetime_ps": 250, "percent_of_heat": 1.9}, {"branch": 3, "at": "q = (0, 1/17, 0)", "equivalent_wavevectors": 2, "frequency_cm-1": 23, "speed_km_per_s": 4.6, "lifetime_ps": 260, "percent_of_heat": 1.9}, {"branch": 3, "at": "q = (0, 1/17, 1/13)", "equivalent_wavevectors": 4, "frequency_cm-1": 33, "speed_km_per_s": 4.6, "lifetime_ps": 140, "percent_of_heat": 1.8}, {"branch": 3, "at": "q = (1/5, 0, −1/13)", "equivalent_wavevectors": 2, "frequency_cm-1": 26, "speed_km_per_s": 4.7, "lifetime_ps": 210, "percent_of_heat": 1.7}, {"branch": 3, "at": "q = (0, 0, 1/13)", "equivalent_wavevectors": 2, "frequency_cm-1": 23, "speed_km_per_s": 4.7, "lifetime_ps": 220, "percent_of_heat": 1.6}, {"branch": 3, "at": "q = (1/5, 1/17, −1/13)", "equivalent_wavevectors": 4, "frequency_cm-1": 34, "speed_km_per_s": 4.5, "lifetime_ps": 120, "percent_of_heat": 1.4}, {"branch": 2, "at": "q = (0, 1/17, 0)", "equivalent_wavevectors": 2, "frequency_cm-1": 14, "speed_km_per_s": 2.8, "lifetime_ps": 480, "percent_of_heat": 1.3}], "heat_capacity_weighted_anharmonic_linewidth_percent_of_frequency": 0.99, "cubic_forces_at_classical_thermal_displacements_percent_of_harmonic": 17, "four_phonon_percent_of_heat_carrying_phonons_scattering": 11, "tunnelling_percent_of_conductivity": 1}, "ground_state": {"method": "r²SCAN+rVV10", "program": "dft", "energy_above_hull_meV_per_atom": 26, "magnetic_order": "none"}, "notes_on_the_results": {"notes": ["The direction of the lowest principal value lies 12° from c.", "In r²SCAN+rVV10 the crystal has no gap, or one of under 0.1 eV. Heat that electrons carry, which is most of a good metal's, is left out, and so is their scattering of phonons. In our test, InAs, InSb and black phosphorus, whose calculated gaps are under 0.1 eV, came within 13% of their measured conductivities. Cu, TiC and θ-TaN came within 15% of the lattice's part in published calculations that have that scattering, but W was 4 times as high. Al was about 2 to 3.5 times as high as published even without it. TiN, HfN, TaC and NbC, which were checked for their high values, were 4 to 9 times as high as published lattice parts.", "The conductivity would be 13% higher without four-phonon scattering, and 2% lower in the relaxation-time approximation.", "Our own correction for the longest sound waves, which phono3py's mesh samples poorly, gives 11% of the conductivity.", "By the fitted force constants, the lowest optical mode at Γ is 55 cm⁻¹, moving the atoms mostly along b, with 40% of its kinetic energy on As (23% on As2 and 16% on As3), 34% on In and 26% on Zn; and the lowest mode of the waves that double the cell, at the zone-boundary point q = (1, 0, 0), is 41 cm⁻¹, moving the atoms mostly along b, with 42% of its kinetic energy on As (23% on As3 and 11% on As1) and 41% on In.", "A separate calculation of its harmonic spectrum, by frozen waves, found no imaginary mode at its own wavevectors.", "The remaining notes are on the crystal's structure and ground state.", "The ground state's bands, in r²SCAN+rVV10, touch or overlap only slightly, and that functional can close a real gap."]}, "run_times": {"this_property": ["Drawing of randomly displaced supercells: 2 s on 4 vCPUs (AMD EPYC).", "r²SCAN+rVV10 single point, 248 runs: from 9 s (18 atoms, 45 k-points) to 39 s (30 atoms, 60 k-points) on 16 vCPUs, summing to 75 min.", "phono3py and FourPhonon, phonon Boltzmann transport with three-phonon scattering and randomly sampled four-phonon processes, after a fit of force constants to given forces (6 atoms, 2,210 three-phonon q-points): 6.1 min on 16 vCPUs (AMD EPYC).", "Together these used 22 vCPU-hours."]}}